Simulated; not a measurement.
{"formula": "MgPb2As2", "space_group": "Cmc2_1", "property": "refractive index and optical absorption", "method": {"name": "r²SCAN+rVV10 by independent particles, moved to HSE06's gap, without excitons, local fields, phonons or spin–orbit coupling", "program": "dft", "known_error": "In our test on PbTe, whose gap spin–orbit coupling nearly closes, this method falsely made it a solar cell of 28% efficiency."}, "notes": ["If p, d or f levels of Pb form a band edge, spin–orbit coupling mixes them, which can brighten a weak or forbidden transition, though not one that parity forbids, and can shrink the spread between polarisations.", "Coordinates of k are in the reciprocal axes of the conventional cell.", "The remaining notes are on the crystal's structure and ground state.", "Without spin–orbit coupling, the gap in r²SCAN+rVV10 of a compound of Pb, Bi or Po can be far wider than the real one, as it is in PbTe and Bi₂Te₃.", "With spin–orbit coupling a gap in r²SCAN+rVV10 is usually too narrow, so it needn't be nearer the real one than the gap without."], "caution": "Some of these results are doubtful; see the notes after them.", "values": {"refractive_index_at_long_wavelengths": 4.86, "electronic_permittivity": 23.6, "refractive_index_at_589_nm": 4.9, "refractive_index_at_589_nm_by_polarisation": {"along a": 5.31, "along b": 5.29, "along c": 4.13}, "birefringence_at_long_wavelengths": 0.389, "birefringence_at_589_nm": 1.178, "abbe_number": null, "onset_of_direct_absorption_at_1_per_μm_eV": 0.74, "onset_above_band_gap_eV": 0.4, "onset_of_direct_absorption_at_10_per_μm_eV": 1.11, "direct_absorption_at_589_nm_per_μm": 56, "efficiency_of_an_ideal_solar_cell_0.5_μm_thick_by_direct_absorption_percent": 5.6}, "structure": {"cell": {"a": 4.261, "b": 14.997, "c": 8.491}, "sites": [["Mg", "4a", 0, 0.097, 0], ["Pb", "4a", 0, 0.3224, 0.1834], ["Pb", "4a", 0, 0.4125, 0.8258], ["As", "4a", 0, 0.0255, 0.719], ["As", "4a", 0, 0.2988, 0.5485]], "relaxed_in": "r²SCAN+rVV10", "starting_structure": "a calculated one from the Open Quantum Materials Database"}, "ground_state": {"method": "r²SCAN+rVV10", "program": "dft", "energy_above_hull_meV_per_atom": 55, "magnetic_order": "none"}, "notes_on_the_results": {"notes": ["Spin–orbit coupling takes much of HSE06's gap, so this spectrum, which lacks it, may be far from the real one.", "Every transition is moved up by 0.11 eV, which makes the least direct gap 0.61 eV, as in HSE06. The band gap in HSE06 is 0.34 eV, and without phonons nothing is absorbed between the two.", "The transition across r²SCAN+rVV10's least direct gap, at a point near k = (0.3, 0, 0), is weak: its Kane energy 2|p|²/m is 0.13 eV, as a mean over polarisations (0.00 along a, 0.40 along b and 0.00 along c). The first transition at that point whose mean Kane energy is 1 eV or more lies 0.41 eV higher.", "Some polarisation reaches 1 per μm at 0.68 eV, and at 0.79 eV all of them do, a spread of 0.11 eV. By axis, it is first reached at 0.79 eV along a, 0.68 eV along b and 0.77 eV along c.", "Up to 8 eV, the mean ε₂, smoothed by 0.1 eV, has a peak of 30 at 2.8 eV.", "Light of 589 nm lies above the direct gap, so the index there is the real part of a complex one, which we haven't tested and which can change fast with the wavelength. The mean index doesn't rise from 656 nm to 486, where it is 5.06 and 4.42, so it has no Abbe number.", "Sunlight (AM1.5G) offers 68.2 mA/cm² above the band gap of 0.34 eV, of which a film 500 nm thick on a mirror, with no reflection at its front, absorbs 58.9 by direct transitions. With only the radiative loss of a perfect absorber with that gap, a film's efficiency would be 5.6%.", "Spin–orbit coupling, which is left out, leaves little or no band gap, and may move the onsets too. A solar cell's efficiency could be far from this one.", "The onsets share the error of HSE06's gap. In our tests on 27 semiconductors to which it gave under 1 eV, HSE06 missed the measured gap by 0.2 eV on average.", "The remaining notes are on the crystal's structure and ground state.", "The crystal's relaxation moved far from the starting structure.", "Spin–orbit coupling takes the ground state's density of states at the Fermi level from 0.00 to 0.03 per eV per atom."]}, "run_times": {"this_property": ["HSE06 single point with band energies, 3 runs (10 atoms, 80 k-points): from 64 s to 1.7 min (both of those: bands at 7 k-points) on 16 vCPUs (Intel Xeon), summing to 4.2 min.", "r²SCAN+rVV10 single point with independent-particle optics (10 atoms, 144 k-points, 117 bands, k·p interpolation between the k-points): 1.8 min on 4 vCPUs (Intel Xeon).", "r²SCAN+rVV10 single point with independent-particle optics (10 atoms, 144 k-points, 1 k-point for the optics, 16 empty bands): 87 s on 4 vCPUs (Intel Xeon).", "Together these used 81 vCPU-minutes."]}}